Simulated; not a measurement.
{"formula": "Cd2SnSiP4", "space_group": "I-4", "property": "point defect", "of": {"defect": "Cd vacancy", "site": ["Cd", "2c", 0, 0.5, 0.25]}, "method": {"name": "r²SCAN supercell at one k-point, searched from several starting structures in PBEsol, corrected for its size, and set against HSE06's band edges", "program": "VASP 6.6.1, with our DFT code for the band edges and the permittivity, and pydefect 0.10.1 for the correction", "known_error": "This sort of defect wasn't checked systematically, but donors' levels deeper than 0.1 eV were 0.4 eV from measured ones on average, and anion vacancies' 0.6 eV, and localised holes were up to 0.8 eV too deep; formation energies were 0.5 eV off for Schottky and Frenkel pairs, nearly all in halides, and a like calculation of neutral oxygen vacancies was 0.8 eV off."}, "notes": ["At a charge of 0 or above, the vacancy's holes can bond the anions around it in many ways. So further starting structures brought those anions together, or moved one towards the empty site. The most promising new structures, if any, were also relaxed in r²SCAN, and count where it finds them clearly lower. A still lower one isn't ruled out.", "The remaining notes are on the crystal's structure and ground state.", "The gap in r²SCAN is typically 20 to 30% too narrow, by our tests."], "caution": "Some of these results are doubtful; see the notes after them.", "values": {"host_band_gap_eV": 1.95, "stable_charges": null, "transition_levels": [{"charges": "0/-1", "above_valence_band_eV": null, "below_conduction_band_eV": null}, {"charges": "-1/-2", "above_valence_band_eV": 0.69, "below_conduction_band_eV": 1.26}], "formation_energy_with_fermi_level_at_valence_band_top_eV": {"0": null, "-1": 3.01, "-2": 3.7}, "formation_energy_with_fermi_level_in_mid_gap_eV": 1.75, "growth_for_these_energies": {"favours_the_defect": "most", "chemical_potentials_from_elements_at_0_K_eV": {"Cd": -0.56}, "in_equilibrium_with": ["solid CdSnP₂ from the Materials Project", "solid SnP from our own calculations", "solid CdSnP₁₄ from the Materials Project"]}, "opposite_growth": {"chemical_potentials_from_elements_at_0_K_eV": {"Cd": -0.02}, "in_equilibrium_with": ["elemental Sn", "solid CdSnP₂ from the Materials Project", "solid Cd₃P₂ from the Materials Project"], "adds_to_formation_energy_eV": 0.54}, "unpaired_electrons": {"-1": 1, "-2": 0}}, "structure": {"cell": {"a": 5.81, "c": 11.054}, "sites": [["Cd", "2a", 0, 0, 0], ["Cd", "2c", 0, 0.5, 0.25], ["Sn", "2b", 0, 0, 0.5], ["Si", "2d", 0, 0.5, 0.75], ["P", "8g", 0.2231, 0.2709, 0.6338]], "relaxed_in": "r²SCAN", "starting_structure": "a calculated one, made by putting other elements into a structure from the Materials Project or the Crystallography Open Database and relaxing it with the learned potential PET-OMat"}, "ground_state": {"method": "r²SCAN", "program": "our DFT code", "energy_above_hull_meV_per_atom": 4, "magnetic_order": "none"}, "notes_on_the_results": {"notes": ["Charges from +4 to −2 were calculated, in a supercell of 48 atoms whose images lie 10.7 Å apart. There, at one mean-value k-point, away from Γ, VASP relaxed 26 defect structures with PBEsol, and then, with r²SCAN, the best at each charge that the defect held. A relaxation stops, often at its first step in the second functional, once it is predicted to gain under 4 meV more in the first or 8 meV in the second, and that gain is counted. One that runs out of steps may have up to 50 meV left. The size correction (after Kumagai and Oba) uses a static permittivity of 12.7 to 13.0 by axis. Of two sites it is on the one that is lowest at a charge of −2, by 0.09 eV in PBEsol. Its other charges were started only there, and on another site its levels may differ.", "Aligned by the mean electrostatic potential, HSE06's valence-band top lies 0.27 eV below r²SCAN's, and its conduction-band bottom 0.11 eV above r²SCAN's, whose gap is 1.57 eV with the supercell's settings. These values leave out spin–orbit coupling, which hardly changes the ground state's gap. Unless it is said below, a deep level stays put while those edges move, so its depth changes by that edge's shift.", "The level (0/−1) isn't given: a further hole may well be held like the one before it, but this method can't show how deeply. At the level (−1/−2) the hole is localised on a single P (one with 1 Cd, 1 Si and 1 Sn neighbours), though it is at the point of spreading. Its energy is taken from the orbital that it empties, in the distorted cell with that orbital filled, since r²SCAN would spread it out, and moves with the valence-band top from r²SCAN to HSE06. In our tests holes that spread this far over their neighbours came out 0.2 to 0.3 eV too deep in a cell of the usual size.", "At a charge of −2, its 4 nearest P (at first 2.59 Å away) move about 0.2 Å inwards. At a charge of +2, one P atom nearby moves 2.7 Å, into the empty site, and then has 3 P at 2.24 to 2.38 Å. At a charge of −1 the defect has the localised hole. 42% of its orbital is on one P, with 16% in all on two more P nearby. The first P's bond to Si, of 2.22 Å, lengthens by 0.03 Å, its bond to Sn, of 2.51 Å, lengthens by 0.02 Å, and its bond to Cd, of 2.55 Å, lengthens by 0.02 Å. The P moves 0.23 Å relative to those neighbours.", "These energies put the crystal 4 meV per atom above its competing phases of other formulas, which is within the functional's error, so it is taken as level with them, which narrows the chemical potentials' range or fixes them.", "The following capture's numbers are only for information, and aren't settled, since the energy of one of its two charges isn't. At a charge of +2 the defect can capture an electron from the conduction-band bottom, which frees 1.19 eV. The atoms then move, by 4.7 amu^½ Å in mass-weighted distance, and give 0.35 eV to phonons, so the emission peaks at 0.84 eV. Of that relaxation, 0.06 eV is the correction for the cell's size, mostly for the ions' polarisation beyond it. The motion and its forces are only those within the cell. By the forces that set off that motion, the phonons' mean energy is 20 meV, and so the Huang–Rhys factor is 18. That makes the band 0.20 eV wide at half its height in the cold, and 0.32 eV at 300 K. The two states' parabolas cross 0.51 eV up, which is the classical barrier to capture without light. Any error in HSE06's gap passes into these energies. This capture is at the level (+2/+1), 0.76 eV above the valence-band top and 1.19 eV below the conduction-band bottom. That isn't among the levels above, since the state at a charge of +1 misses being stable by 0.27 eV where it comes nearest. In that state, with one unpaired electron and 63% of the atoms' spin on two P, one P atom nearby moves 2.8 Å, into the empty site, and then has 3 P at 2.24 to 2.72 Å.", "These further numbers aren't settled. A state at a charge of 0 isn't counted, since this method can't put a further, loosely held hole on the same footing as the trapped first one. If it is counted, then by r²SCAN's own states, at +4, +3, +2, +1, 0, −1 and −2, without the trapped one, the metastable (0/−1) lies 0.17 eV above the valence-band top, and (+2/−2) lies 0.54 eV above the valence-band top. A carrier in a wide orbital is counted from its band edge there, and moves with it from r²SCAN to HSE06. The energy of so spread a hole depends on the cell. At its one k-point, the perfect crystal's highest filled level lies 0.22 eV below the valence-band top.", "With the Fermi level at the valence-band top, Sn on Cd's site and a distant vacancy of Sn together cost 1.7 eV less, so there this vacancy may turn into such a pair. Whether a charge more positive than 0 is stable isn't known, since that turns on an energy that this method can't give.", "These numbers aren't settled, and are only for information. The charges that came out stable are +2, −1 and −2. With the Fermi level at the valence-band top, the formation energy came out at 1.54 eV at a charge of +2, 2.30 eV at +1 and 2.98 eV or less at 0. A bound isn't a run's energy, but that of the next charge with a weakly bound carrier added. Counted from the valence-band top, the runs put the level (+2/−1) at 0.49 eV.", "With the Fermi level less than 0.10 eV below the conduction-band bottom its energy is below zero, so it would form until it had pushed the Fermi level back.", "At a charge of +2 it has in effect become P on Cd's site beside a vacancy of P. No barrier to that change was calculated, so a plain vacancy may persist, with other levels. Only the nearest neighbours are listed, so longer bonds may be left out."]}, "run_times": {"this_property": ["Our DFT code, r²SCAN single point (8 atoms, 4×4×4 k-mesh): 9 s on 4 vCPUs (AMD EPYC).", "Our DFT code, HSE06 single point with band energies (8 atoms, 4×4×4 k-mesh, bands at 2 k-points): 47 s on 16 vCPUs (AMD EPYC).", "Our DFT code, r²SCAN single point with band energies (8 atoms, 5×5×5 k-mesh, bands at 4 k-points): 9 s on 4 vCPUs (AMD EPYC).", "Our DFT code, r²SCAN DFPT Γ-point phonons, permittivity and Born charges with their ground state (8 atoms, 75 k-points, 7×7×7 k-mesh for the density and further k-points of its own for the field's response): 45 s on 16 vCPUs (AMD EPYC).", "pydefect, finite-size charge corrections, 32 runs: 2 to 4 s each on 4 vCPUs (AMD EPYC), summing to 94 s.", "Its runs, timed or not, include those on the perfect crystal, and any on an element, but not those behind its hull of competing phases."]}}